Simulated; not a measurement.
{"step": "C2H2* → 2 CH*", "face": "NiAl(100)", "about": "Part of a network of reactions for the thermal atomic layer deposition of NiAl on itself. The slab was cut from the crystal at rev-vdW-DF2's lattice (a = 2.881 Å), and is 8.6 Å thick, with its lowest 57% of atoms held and Al outermost. In rev-vdW-DF2 its surface energy is 26% above that of the lowest face that was tried, (110), at chemical potentials midway between those of the film's equilibria with its two neighbouring solids. In rev-vdW-DF2's tests of this slab with Cl, CO and an adatom, a finer k-mesh than the energies' moved an energy of adsorption by up to 0.02 eV (1.4%), a wider cell (where the site was the same) by 0.007 eV (0.4%), and more held layers by 0.03 eV (1.9%), where the percentages are of those energies' mean size.", "method": "Plane-wave PAW DFT in our DFT code. rev-vdW-DF2 made the structures and vibrations, from starts that learned potentials proposed, and r²SCAN+rVV10, optB88-vdW and RPBE are single points on those structures. optB88-vdW is close kin to rev-vdW-DF2, so their agreement shows little, and RPBE has no dispersion, so it binds large fragments too weakly. A star marks what is adsorbed. Each fragment is alone in its cell on a clean face, where a film that grows is crowded and rough. Energies are electronic, with no zero-point energy unless they say so. The slab is Al48Ni36, with its lowest 48 atoms held, in a cell of 1.00 nm² by 25 Å, with a dipole correction. Its k-mesh is 2×2 shifted for structures and 3×3 shifted for energies, which are extrapolated from a Gaussian smearing of 0.2 eV. Each energy had a search for lower electronic states. rev-vdW-DF2's also tested for a magnet, and the other methods have spin only where it found one. Wavenumbers are with the slab held still, so by the reduced mass the stretch of a bond to one of its atoms is too low, by up to about half where that atom is much the lighter. Reactants and products are each at their lowest found, and apart, from runs that aren't among those timed here. Free molecules and solids were relaxed in rev-vdW-DF2 too, in cells and meshes of their own, and each method has one cutoff for them and the slab. Atoms count as bonded within 1.22 times the sum of their covalent radii plus 0.1 Å, and hollows of different stacking aren't told apart.", "search": "The learned potential PET-MAD began 18 scans and 40 guesses with the bonds half made, and refined the lowest, which it also tried at 24 other places. Another learned potential climbed from 32 copies of the lowest tops. DFT tried 2 of the lowest paths, and a lower one may exist. Moves between sites and conformers are taken to be faster than the step. One calculator jumped between all these structures, which is the likely cause of any warning on its trajectory's energy.", "known_errors": ["Against 15 barriers of small molecules on Ru, Rh, Ir and NiAl, derived from measurements (three are those of functionals that match molecular beams, one of them RPBE), the mean absolute error was 0.41 eV (46% of the mean size) in rev-vdW-DF2, 0.50 (55%) in r²SCAN+rVV10, 0.35 (39%) in optB88-vdW and 0.16 (18%) in RPBE. On average rev-vdW-DF2 put the 7 from the gas 0.56 eV (77%) too low, the 5 splittings on the surface 0.29 eV (31%) too low and the 3 recombinations 0.28 eV (22%) too high. In rev-vdW-DF2, 29 differences between them of over 0.2 eV (0.87 on average) were 58% off, and 86% had the right sign. So rev-vdW-DF2 missed our pass mark (0.2 eV and 25%, with differences under 50% off and 85% right in sign). RPBE met it. Trends between faces are barely tested. No measured case had a halogen, a precursor or a large ligand, or was on Mo or a silicide.", "A random 162 steps were searched again on PET-MAD alone, about three times as hard and from another seed. In rev-vdW-DF2 its top was over 0.1 eV lower (about 14% of a typical barrier) in 24, and that much higher in 11. Only 10 of the lower ones were converged saddles that lead to the products, and those were at most 0.5 eV lower.", "As a test of the program alone, VASP made r²SCAN+rVV10 single points on the same structures for 1099 steps of smaller fragments without spin. Its barriers differed from our DFT code's by a mean 0.004 eV (0.6% of their mean size), and by at most 0.03."], "outcome": "The top is a saddle that was converged on DFT's forces, with a negative curvature along its mode. DFT relaxations from its two sides gave the structures before and after it. Those could stop at 0.05 eV/Å, so either may be a shelf and no true minimum.", "top_above_the_reactants_eV": {"rev-vdW-DF2": 1.95, "r²SCAN+rVV10": 1.96, "optB88-vdW": 1.91, "RPBE": 1.94, "range": "0.05 eV, 3% of their mean size (0.05 eV without RPBE)"}, "top_above_the_free_molecule_eV": {"rev-vdW-DF2": -1.16, "r²SCAN+rVV10": -1.24, "optB88-vdW": -1.24, "RPBE": -0.59, "range": "0.65 eV, 61% of their mean size (0.08 eV without RPBE)", "signs": "agree"}, "reaction_energy_eV": {"rev-vdW-DF2": -0.11, "r²SCAN+rVV10": -0.26, "optB88-vdW": -0.15, "RPBE": -0.23, "range": "0.15 eV, 80% of their mean size (0.15 eV without RPBE)", "signs": "agree"}, "rates": {"about": "By transition-state theory, at kT/h over the highest in free energy of the top and the two sides, with no tunnelling, diffusion or count of equivalent paths. Where two fragments meet, a constant is per site, and is to be multiplied by both coverages. The adsorbate's atoms vibrate harmonically on a rigid slab, with imaginary modes and those under 50 cm⁻¹ raised to that, which understates the entropy of what is loosely bound.", "°C": [200, 300, 400], "forward": {"rev-vdW-DF2_zero_point_change_to_the_top_eV": -0.09, "rev-vdW-DF2_prefactor_over_the_top_at_300_°C_per_s": "1.6e+13", "log10_rate_constant_per_s": {"rev-vdW-DF2": [-6.6, -3.1, -0.6], "r²SCAN+rVV10": [-6.8, -3.3, -0.8], "optB88-vdW": [-6.2, -2.8, -0.3], "RPBE": [-6.6, -3.1, -0.6], "range": [0.6, 0.5, 0.5], "range_without_RPBE": [0.6, 0.5, 0.5]}}, "backward": {"rev-vdW-DF2_zero_point_change_to_the_top_eV": -0.02, "rev-vdW-DF2_prefactor_over_the_top_at_300_°C_per_s": "9.1e+12", "log10_rate_constant_per_s": {"rev-vdW-DF2": [-8.8, -5.0, -2.3], "r²SCAN+rVV10": [-10.6, -6.4, -3.5], "optB88-vdW": [-8.8, -5.0, -2.3], "RPBE": [-9.9, -5.9, -3.1], "range": [1.8, 1.4, 1.2], "range_without_RPBE": [1.8, 1.4, 1.2]}}, "from_the_gas": {"about": "Of an ideal gas that is trapped at every collision, and then either leaves or takes this step, on 15 sites a nm².", "collisions_per_site_and_s_at_10_Pa": [16000.0, 14000.0, 13000.0], "log10_chance_per_collision": {"rev-vdW-DF2": [0.0, 0.0, 0.0], "r²SCAN+rVV10": [0.0, 0.0, 0.0], "optB88-vdW": [0.0, 0.0, 0.0], "RPBE": [0.0, 0.0, 0.0], "range": [0.0, 0.0, 0.0], "range_without_RPBE": [0.0, 0.0, 0.0]}}}, "in_rev-vdW-DF2": {"apart": {"C2H2*": "C to 2 Al (×2)", "CH*": "C to 4 Al"}, "along_the_path": {"before": {"eV_against_the_top_on_the_structures_mesh": -1.9, "parting_C1–C3_Å": 1.52, "bonded": "C to 2 Al (×2)"}, "top": {"eV_against_the_top_on_the_structures_mesh": 0.0, "parting_C1–C3_Å": 2.55, "bonded": "C to 2 Al (×2)"}, "after": {"eV_against_the_top_on_the_structures_mesh": -1.49, "parting_C1–C3_Å": 3.13, "bonded": "C to 4 Al (×2)"}}, "at_the_top": {"bonds_to_the_slab_Å": {"C1–Al(s)": [1.94, 1.94], "C3–Al(s)": [1.98, 1.98]}, "own_bonds_Å": {"C1–H2": 1.1, "C3–H4": 1.1}, "bader_charge_e": -3.01, "bader_charges_e": {"C1": -1.5, "H2": 0.05, "C3": -1.6, "H4": 0.05}, "work_function_eV": {"clean": 4.22, "with_it": 4.18}, "largest_move_of_a_slab_atom_Å": 0.24, "wavenumbers_cm-1": "320i 155 443 472 507 530 619 646 689 714 3012 3027", "structure_Å": "C1 0.00 0.00 1.33; H2 0.25 -0.17 2.39; C3 -2.12 1.41 1.27; H4 -1.99 1.33 2.36; Al(s) -1.18 -0.89 0.08; Al(s) 0.37 1.43 0.08; Al(s) -1.99 2.99 0.08; Al(s) -3.52 0.69 0.08"}}, "notes": ["No barrier was sought between the gas and its adsorbed state."], "run_times": ["a search for a fragment's poses with the learned potential PET-MAD (88 atoms): 296 s on 16 vCPUs (Intel Xeon).", "a search for a step's saddles with the learned potential PET-MAD (88 atoms): 421 s on 16 vCPUs (AMD EPYC).", "rev-vdW-DF2 search for a saddle and its ends in our DFT code, with the learned potential PET-MAD choosing the steps (88 atoms): 817 s on 16 vCPUs (Intel Xeon).", "rev-vdW-DF2 relaxation of a slab in our DFT code (84 atoms): 53 s on 16 vCPUs (Intel Xeon).", "rev-vdW-DF2 single point on a slab in our DFT code, with a search for lower electronic states, 3 runs (84 to 88 atoms): 25 to 516 s each on 16 vCPUs (AMD EPYC, Intel Xeon).", "r²SCAN+rVV10 single point on a slab in our DFT code, with a search for lower electronic states, 2 runs (84 to 88 atoms): 214 to 223 s each on 16 vCPUs (Intel Xeon).", "optB88-vdW single point on a slab in our DFT code, with a search for lower electronic states, 2 runs (84 to 88 atoms): 37 to 44 s each on 16 vCPUs (AMD EPYC, Intel Xeon).", "RPBE single point on a slab in our DFT code, with a search for lower electronic states, 2 runs (84 to 88 atoms): 58 to 62 s each on 16 vCPUs (Intel Xeon).", "searches for saddles and their ends with a learned potential, and not DFT (88 atoms): 26 s on one shared H100.", "rev-vdW-DF2 force constants of an adsorbate by finite differences in our DFT code (88 atoms): 265 s on 16 vCPUs (AMD EPYC)."]}